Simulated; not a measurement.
{"title": "Co-reactant's ligand exchange, on α-cristobalite SiO₂(101) with 4.9 single silanols per nm²: first SiH₂(NMe₂)₂ binds at O–H and loses NMe₂ as HNMe₂; and in this step NH₃ replaces the grafted group's NMe₂ with NH₂, releasing HNMe₂", "sort": "co-reactant's ligand exchange", "process": "Steps of this sort occur in a co-reactant's half-cycle of atomic layer deposition. These molecules and this surface are one of many combinations that were calculated for comparison, and need not be a working process.", "equation": "O–SiH₂(NMe₂)* + NH₃ → O–SiH₂(NH₂)* + HNMe₂", "notation": "A star marks what is bound to the surface. The atoms before a grafted atom count the surface's hydrogens that its ligands have taken, and it may be bonded to more. NMe₂ is dimethylamido.", "surface": "α-cristobalite SiO₂(101) with 4.9 single silanols per nm², carrying the product of O–H* + SiH₂(NMe₂)₂ → O–SiH₂(NMe₂)* + HNMe₂. Its Si atom is bonded to one O of the face's own", "molecules": ["SiH₂(NMe₂)₂, bis(dimethylamino)silane", "NH₃, ammonia", "HNMe₂, dimethylamine"], "series": [{"series": "on several surfaces: first SiH₂(NMe₂)₂ binds at X–H and loses NMe₂ as HNMe₂; and in this step NH₃ replaces the grafted group's NMe₂ with NH₂, releasing HNMe₂", "what_changes": "the surface", "here": "α-cristobalite SiO₂(101) with 4.9 single silanols per nm²"}, {"series": "on α-cristobalite SiO₂(101) with 4.9 single silanols per nm²: first SiH₂L₂ binds at O–H and loses L as HL; and in this step NH₃ replaces the grafted group's L with NH₂, releasing HL", "what_changes": "the ligand L", "here": "NMe₂"}, {"series": "on α-cristobalite SiO₂(101) with 4.9 single silanols per nm²: first a precursor of Si binds at O–H and loses NMe₂ as HNMe₂; and in this step NH₃ replaces the grafted group's NMe₂ with NH₂, releasing HNMe₂", "what_changes": "the rest of the precursor", "here": "SiH₂(NMe₂)₂"}, {"series": "on α-cristobalite SiO₂(101) with 4.9 single silanols per nm²: first SiH₂(NMe₂)₂ binds at O–H and loses NMe₂ as HNMe₂; and in this step HY replaces the grafted group's NMe₂ with Y, releasing HNMe₂", "what_changes": "the molecule HY", "here": "NH₃"}], "method": {"slab": "The slab was cut from the bulk crystal, with two sheets of tetrahedra. Its lowest layers are held at the bulk's places, and their cut bonds are capped with H. Its top was annealed with the learned potential PET-MAD-S 1.6, and r²SCAN+rVV10 then chose among several forms. The cell has r²SCAN+rVV10's own lattice constants. For this record DFT relaxed all but the 40 held atoms of the slab's 123 (Si₃₃C₂H₂₃NO₆₄), in a periodic cell of 12.86 by 12.86 Å at 99° (1.63 nm²) that is 25 Å high. Any DFT that went into making the slab beforehand, as for its lattice constants, was done in our DFT code, another plane-wave PAW code.", "dft": "Plane-wave PAW DFT in VASP 6.6.1, with a cutoff of 500 eV, the Γ point alone, Gaussian smearing of 0.01 eV and a dipole correction. Each gas is one molecule in a box, at the same cutoff. The PAW datasets are VASP's C_GW_new, H_GW, N_GW_new, O_GW_new and Si, whose projectors are applied in real space on slabs. Structures were converged on r²SCAN+rVV10's own forces, to 0.03 eV/Å unless a doubt says otherwise, by our optimiser, in which a learned potential only chooses the next point. Each energy is then a single point from a fresh start, with its total moment held at a whole number. Where a closed shell on a slab had orbitals that polarise easily, or a narrow gap, a start with opposed moments was tried too, and a triplet if that won, if the gap was narrow or, in r²SCAN+rVV10, if one atom had filled and empty levels close together. A molecule with a small gap was tried at other total moments. Other methods began from r²SCAN+rVV10's moments, and on a slab kept an open shell's total. The lowest state is given, and that search can miss a lower one. The values in HSE06-D3(BJ), rev-vdW-DF2 and RPBE are such single points on r²SCAN+rVV10's structures, and not those methods' own minima or saddles. RPBE has no dispersion term, so can put a state that dispersion binds, as it does a large adsorbed molecule, far too high. Short launches in RPBE start each run, seed its spins, and print the charges of r²SCAN+rVV10's orbitals, which they then hold still. Their energies and forces, of which VASP can warn, aren't used.", "search": "Paths were searched with the potential PET-MAD (PET-MAD-S 1.6, learned from r²SCAN without spin), with D3(BJ) added. From 3 choices of reacting atoms it relaxed 192 poses with the bonds half made, tried to climb from 25 of them to saddles, and drove the bonds from 20 other starts, and found 41 paths, repeats included. The choices were of these sorts: at the grafted Si, with the molecule's hydrogen going straight to the NMe₂; at the grafted Si, with the molecule's proton passed on by an OH bonded to one Si. A second learned potential made 134 further searches for saddles and relaxed 200 poses of the adsorbed gas. 5 of the lowest paths were then tried in DFT. The record gives one that runs downhill from the gas if there is one, and otherwise the lowest, preferring those without side reactions. Each saddle has a negative curvature in DFT, and was followed down on both sides. A lower path, or another reaction altogether, may exist. Any barrier between the gas and the path's start wasn't searched for in DFT.", "clusters": "A value “on a cluster” is the slab's in HSE06-D3(BJ), plus the named method's less HSE06-D3(BJ)'s on C2H16N2O2Si2, which is cut from each structure around the reacting atoms, with H on its 4 cut bonds. A gas is its own cluster. Those runs are PySCF's, all-electron and scalar-relativistic (X2C), with density fitting and no counterpoise correction. The functionals are in x2c-TZVPPall with added diffuse functions, and the VV10 and rVV10 terms are evaluated on densities that were converged without them. CCSD(T) is on restricted Hartree–Fock orbitals in x2c-TZVPPall, with a frozen core, and without the empty natural orbitals that MP2 and HSE06 hardly fill. MP2 adds those orbitals and the step to x2c-QZVPPall with diffuse functions, without extrapolating. Whatever the cluster leaves out, such as most of a molecule's binding by dispersion, stays the hybrid's. As a test of the cut, the change from r²SCAN+rVV10 to HSE06-D3(BJ) in the barrier differs by 0.01 eV between cluster and slab, or 2% of that value. In six other cases, ωB97M-V's values on a cluster lay a mean 0.07 eV (6%) from its values on the whole slab in our DFT code, mostly binding more, and 0.19 eV (25%) for one adsorption.", "zero_point_terms": "They are harmonic, from the vibrations of 20 atoms at and around the reacting bonds, with all the others held. Each is for r²SCAN+rVV10's own states, and needn't suit a method whose value is between others. DFT's are from central differences of 0.03 Å, which soften the turning of an X–H, so that a free H₂'s or HF's reads up to about 200i cm⁻¹. "}, "known_errors": ["This sort of step missed our check against measurements. Against 4 measured apparent activation energies, of silanes with silica's OH and of water with Al–CH₃, with zero-point terms added, r²SCAN+rVV10 was off by 0.27 eV on average (31% of their mean size), and too low in 2. On the same structures the error was 0.26 eV (30%) in HSE06-D3(BJ), 0.28 eV (33%) in rev-vdW-DF2, 0.48 eV (56%) in RPBE. Of 5 differences over 0.3 eV between those cases, r²SCAN+rVV10 had the right sign in 3, and was off by 0.45 eV (55%) on average. One reference was measured in supercritical CO₂, and one is our slope through two measured rates. No barrier of a metal precursor, or on a nitride, was checked. As a rough test of energies, one molecule's ligand exchanges in r²SCAN+rVV10 released this share of a whole cycle's measured heat, which includes the film's condensation: 72% for Al₂O₃. These checks, and any counts of repeated searches, are from calculations in our DFT code, another code. On our DFT code's structures for 81 cases, VASP's barriers and energies differed from that code's by a mean 0.016 eV in r²SCAN+rVV10 (1.4% of their mean size), by 0.009 eV or less in HSE06-D3(BJ) and RPBE (under 1%), and by 0.031 eV in rev-vdW-DF2 (3%). In the 38 quickest of 64 cases that were repeated whole, r²SCAN+rVV10's values differed by a median 0.013 eV (1%). But three of those searches ended with another path or site, and had values up to fourfold, or 1.5 eV, apart.", "In 97 random steps of this kind, searched with one potential, a second search with twice the tries found a path more than 0.1 eV lower, or one with no barrier, in 16, where barriers averaged 0.9 eV. Three slower ones hadn't ended, and neither search can find a mechanism that wasn't among its routes.", "In our DFT code, a finer k-mesh moved barriers and reaction energies by under 0.01 eV on average (under 1%), and by 0.17 eV at most.", "Energies are electronic ones, extrapolated to no smearing, with no zero-point, thermal or entropy terms and no spin–orbit coupling. They hold for this slab and coverage, and the slab's size wasn't varied for this case."], "doubts": ["Some of these results are doubtful; see the notes after them."], "reacting_bonds": {"site_and_mechanism": "at the grafted Si, with the molecule's proton passed on by an OH bonded to one Si", "bonds_to_form": ["Si112–N124", "H125–O97", "H101–N116"], "bonds_to_break": ["N124–H125", "O97–H101"], "bonds_free_to_break_or_stay": ["Si112–N116"]}, "outcome": "Two saddles were found on the path. The path's largest rise is from the adsorbed complex to the products apart.", "values": [{"quantity": "barrier", "definition": "The energy of saddle 1 less that of the adsorbed complex. It's the path's largest rise from a minimum to a later saddle. The path itself starts 0.49 eV above the latter, and no barrier between those two was calculated.", "eV": {"r²SCAN+rVV10": 0.69, "CCSD(T) on a cluster": 0.81, "HSE06-D3(BJ)": 0.76, "rev-vdW-DF2": 0.72, "RPBE": 1.0, "ωB97M-V on a cluster": 0.81}, "agreement": "The slab's 3 methods with dispersion span 0.07 eV, or 10% of r²SCAN+rVV10's value.", "zero_point_term_to_add_eV": {"r²SCAN+rVV10": 0.07}}, {"quantity": "saddle's energy from the gas", "definition": "The energy of saddle 1 less that of the reactants apart. It's negative where the saddle lies below the gas's level.", "eV": {"r²SCAN+rVV10": 0.04, "CCSD(T) on a cluster": 0.24, "HSE06-D3(BJ)": 0.11, "rev-vdW-DF2": 0.09, "RPBE": 0.65, "ωB97M-V on a cluster": 0.22}, "agreement": "The slab's 3 methods with dispersion agree on the sign, and span 0.07 eV. RPBE, without dispersion, has the same sign as r²SCAN+rVV10.", "zero_point_term_to_add_eV": {"r²SCAN+rVV10": 0.17}}, {"quantity": "reverse barrier", "definition": "The energy of saddle 1 less that of the path's end. It's the largest such rise on the way back from the path's end.", "eV": {"r²SCAN+rVV10": 0.39, "CCSD(T) on a cluster": 0.51, "HSE06-D3(BJ)": 0.49, "rev-vdW-DF2": 0.39, "RPBE": 0.95, "ωB97M-V on a cluster": 0.52}, "agreement": "The slab's 3 methods with dispersion span 0.10 eV, or 26% of r²SCAN+rVV10's value.", "zero_point_term_to_add_eV": {"r²SCAN+rVV10": 0.09}}, {"quantity": "largest rise", "definition": "Each method's own largest rise from one state to a later one, between the reactants and the products, among the states that it calculated. In r²SCAN+rVV10 it's from the adsorbed complex to the products apart.", "eV": {"r²SCAN+rVV10": 0.77, "CCSD(T) on a cluster": 0.81, "HSE06-D3(BJ)": 0.76, "rev-vdW-DF2": 0.78, "RPBE": 1.0, "ωB97M-V on a cluster": 0.81}, "agreement": "The slab's 3 methods with dispersion span 0.02 eV, or 3% of r²SCAN+rVV10's value.", "zero_point_term_to_add_eV": {"r²SCAN+rVV10": -0.05}}, {"quantity": "adsorption energy", "definition": "The energy of the adsorbed complex less that of the reactants apart. It's negative where the gas binds, before it reacts. Only places near the reacting sites were searched.", "eV": {"r²SCAN+rVV10": -0.65, "CCSD(T) on a cluster": -0.57, "HSE06-D3(BJ)": -0.65, "rev-vdW-DF2": -0.63, "RPBE": -0.34, "ωB97M-V on a cluster": -0.59}, "agreement": "The slab's 3 methods with dispersion agree on the sign, and span 0.02 eV, or 3% of r²SCAN+rVV10's value. RPBE, without dispersion, has the same sign as r²SCAN+rVV10.", "zero_point_term_to_add_eV": {"r²SCAN+rVV10": 0.09}}, {"quantity": "reaction energy", "definition": "The energy of the products apart less that of the reactants apart. It's negative where the step releases energy. The surface after was relaxed from this path's end, and may not be in its lowest form.", "eV": {"r²SCAN+rVV10": 0.12, "CCSD(T) on a cluster": 0.16, "HSE06-D3(BJ)": 0.09, "rev-vdW-DF2": 0.15, "RPBE": -0.14, "ωB97M-V on a cluster": 0.13}, "agreement": "The slab's 3 methods with dispersion agree on the sign, and span 0.06 eV, or 50% of r²SCAN+rVV10's value. RPBE, without dispersion, has the opposite sign to r²SCAN+rVV10.", "zero_point_term_to_add_eV": {"r²SCAN+rVV10": 0.04}}, {"quantity": "reaction energy to the lowest product found", "definition": "The same equation's energy, to the lowest product of a separate search over sites and conformers, which a learned potential proposed and DFT relaxed. No path to that product was calculated. This case's series take this value. Its route or site, before it relaxed: at the grafted Si, with the molecule's hydrogen going straight to the NMe₂. In it Si112 is bonded to H114, H113, O105 and N124; N124 is bonded to H127, H126 and Si112.", "eV": {"r²SCAN+rVV10": 0.01, "HSE06-D3(BJ)": 0.0, "rev-vdW-DF2": 0.06, "RPBE": -0.22}, "agreement": "The slab's 3 methods with dispersion span 0.06 eV."}, {"quantity": "reaction energy before anything leaves", "definition": "The energy of the path's end less that of the reactants apart.", "eV": {"r²SCAN+rVV10": -0.35, "CCSD(T) on a cluster": -0.28, "HSE06-D3(BJ)": -0.38, "rev-vdW-DF2": -0.3, "RPBE": -0.29, "ωB97M-V on a cluster": -0.3}, "agreement": "The slab's 3 methods with dispersion agree on the sign, and span 0.08 eV, or 23% of r²SCAN+rVV10's value. RPBE, without dispersion, has the same sign as r²SCAN+rVV10.", "zero_point_term_to_add_eV": {"r²SCAN+rVV10": 0.08}}, {"quantity": "desorption energy of what leaves", "definition": "The energy of the products apart less that of the path's end. It includes the surface's relaxation afterwards, and no barrier to it was searched for.", "eV": {"r²SCAN+rVV10": 0.46, "CCSD(T) on a cluster": 0.43, "HSE06-D3(BJ)": 0.47, "rev-vdW-DF2": 0.45, "RPBE": 0.15, "ωB97M-V on a cluster": 0.43}, "agreement": "The slab's 3 methods with dispersion agree on the sign, and span 0.02 eV, or 4% of r²SCAN+rVV10's value. RPBE, without dispersion, has the same sign as r²SCAN+rVV10.", "zero_point_term_to_add_eV": {"r²SCAN+rVV10": -0.04}}], "rate_constants": {"about": "log₁₀ of rates in s⁻¹ over one saddle at one site, by harmonic transition-state theory. Each takes its method's energies, and r²SCAN+rVV10's quantum vibrations of the atoms that the zero-point terms cover, with those under 50 cm⁻¹ raised to that. The spread is that of the methods with dispersion. It isn't the whole error, since tunnelling, other paths, anharmonic motion and the other atoms' entropy are left out. None is given where a barrier is too low for the theory, or from a molecule that the method binds by under 3kT. They haven't been checked against measurements, and aren't rates of growth or etching.", "tables": [{"of": "From the gas over saddle 1. It's for a free site and an ideal gas at 1 Torr, and holds while adsorbed molecules mostly desorb again. None is given where they would mostly fill the site.", "rates": [{"celsius": 100, "log10_per_second": {"r²SCAN+rVV10": -1.7, "CCSD(T) on a cluster": -4.3, "HSE06-D3(BJ)": -2.5, "rev-vdW-DF2": -2.3, "RPBE": -9.9, "ωB97M-V on a cluster": -4.0}, "spread_in_decades": 2.6}, {"celsius": 200, "log10_per_second": {"r²SCAN+rVV10": -1.3, "CCSD(T) on a cluster": -3.4, "HSE06-D3(BJ)": -2.0, "rev-vdW-DF2": -1.8, "RPBE": -7.8, "ωB97M-V on a cluster": -3.1}, "spread_in_decades": 2.1}, {"celsius": 300, "log10_per_second": {"r²SCAN+rVV10": -1.0, "CCSD(T) on a cluster": -2.7, "HSE06-D3(BJ)": -1.6, "rev-vdW-DF2": -1.4, "RPBE": -6.4, "ωB97M-V on a cluster": -2.6}, "spread_in_decades": 1.7}, {"celsius": 400, "log10_per_second": {"r²SCAN+rVV10": -0.9, "CCSD(T) on a cluster": -2.3, "HSE06-D3(BJ)": -1.3, "rev-vdW-DF2": -1.2, "RPBE": -5.4, "ωB97M-V on a cluster": -2.1}, "spread_in_decades": 1.4}]}, {"of": "From the adsorbed complex over saddle 1. The molecule can desorb instead, so this doesn't rank gases by how readily they react.", "rates": [{"celsius": 100, "log10_per_second": {"r²SCAN+rVV10": 0.8, "CCSD(T) on a cluster": -0.8, "HSE06-D3(BJ)": 0.0, "rev-vdW-DF2": 0.5, "RPBE": -3.3, "ωB97M-V on a cluster": -0.7}, "spread_in_decades": 1.6}, {"celsius": 200, "log10_per_second": {"r²SCAN+rVV10": 2.8, "CCSD(T) on a cluster": 1.6, "HSE06-D3(BJ)": 2.2, "rev-vdW-DF2": 2.6, "RPBE": -0.4, "ωB97M-V on a cluster": 1.7}, "spread_in_decades": 1.2}, {"celsius": 300, "log10_per_second": {"r²SCAN+rVV10": 4.2, "CCSD(T) on a cluster": 3.1, "HSE06-D3(BJ)": 3.6, "rev-vdW-DF2": 3.9, "RPBE": 1.5, "ωB97M-V on a cluster": 3.2}, "spread_in_decades": 1.1}, {"celsius": 400, "log10_per_second": {"r²SCAN+rVV10": 5.1, "CCSD(T) on a cluster": 4.2, "HSE06-D3(BJ)": 4.6, "rev-vdW-DF2": 4.9, "RPBE": 2.8, "ωB97M-V on a cluster": 4.2}, "spread_in_decades": 0.9}]}, {"of": "Backwards from the path's end over saddle 1. The molecule can desorb instead, so this doesn't rank gases by how readily they react.", "rates": [{"celsius": 100, "log10_per_second": {"r²SCAN+rVV10": 3.9, "CCSD(T) on a cluster": 2.2, "HSE06-D3(BJ)": 2.6, "rev-vdW-DF2": 3.9, "RPBE": -3.6, "ωB97M-V on a cluster": 2.2}, "spread_in_decades": 1.7}, {"celsius": 200, "log10_per_second": {"r²SCAN+rVV10": 5.2, "CCSD(T) on a cluster": 3.8, "HSE06-D3(BJ)": 4.1, "rev-vdW-DF2": 5.1, "RPBE": null, "ωB97M-V on a cluster": 3.8}, "spread_in_decades": 1.4}, {"celsius": 300, "log10_per_second": {"r²SCAN+rVV10": 5.9, "CCSD(T) on a cluster": 4.8, "HSE06-D3(BJ)": 5.1, "rev-vdW-DF2": 5.9, "RPBE": null, "ωB97M-V on a cluster": 4.8}, "spread_in_decades": 1.1}, {"celsius": 400, "log10_per_second": {"r²SCAN+rVV10": 6.5, "CCSD(T) on a cluster": 5.5, "HSE06-D3(BJ)": 5.7, "rev-vdW-DF2": 6.5, "RPBE": null, "ωB97M-V on a cluster": 5.5}, "spread_in_decades": 1.0}]}]}, "notes": ["Where two minima follow each other on the path, the saddle between them wasn't located. They can differ in conformation or in bonding.", "HSE06-D3(BJ)'s exact exchange is on VASP's coarser grid (PRECFOCK = Fast). "], "states": {"about": "All of these are r²SCAN+rVV10's, unless a key names another method. An atom's number is its place in the cell, and a bonded neighbour is any atom within about 1.3 times the sum of the covalent radii, which at a saddle can be a mere contact. Energies count from the surface before the step, with any arriving gas far away. An imaginary wavenumber is from DFT's curvature along a direction that the optimiser's model gave, so its size is roughly a lower limit. Stiff vibrations are the harmonic ones above 1300 cm⁻¹, of the atoms around the reacting bonds alone. A slab's gap and edges are those of the whole thin slab at its k-points, surface states and underside included, so they aren't the material's own. Where a molecule has no bound empty level, its LUMO is a state of its box. The dipole is the whole cell's, and is positive where its positive end is on top. Bader's charges are from VASP's smooth valence density, in basins that critic2 found, and in tests lay up to 0.23 e from those of our DFT code (about 6% of Si's, and 10% of H's). ", "in_order": [{"state": "the surface before the step", "is": "a minimum", "lengths_Å": {"H101–N116": 4.67, "O97–H101": 0.97, "Si112–N116": 1.74}, "bonded_neighbours_Å": {"O97": "H101 0.97, Si73 1.62", "H101": "O97 0.97", "Si112": "H114 1.48, H113 1.48, O105 1.63, N116 1.74", "N116": "C115 1.47, C117 1.47, Si112 1.74"}, "bader_charges_e": {"O97": -1.49, "H101": 0.69, "Si112": 2.9, "N116": -1.51}, "gap_eV": {"r²SCAN+rVV10": 5.31, "HSE06-D3(BJ)": 6.14}, "band_edges_from_the_vacuum_eV": {"r²SCAN+rVV10": {"highest_filled": -6.42, "lowest_empty": -1.11}, "HSE06-D3(BJ)": {"highest_filled": -7.1, "lowest_empty": -0.96}}, "dipole_e_Å": 0.34}, {"state": "the arriving gas", "is": "a molecule of NH₃", "lengths_Å": {"N124–H125": 1.01}, "stiff_vibrations_per_cm": [1663, 1665, 3449, 3570, 3574], "bonded_neighbours_Å": {"N124": "H126 1.01, H125 1.01, H127 1.01", "H125": "N124 1.01"}, "bader_charges_e": {"N124": -1.23, "H125": 0.41}, "homo_lumo_gap_eV": {"r²SCAN+rVV10": 6.21, "HSE06-D3(BJ)": 6.75}}, {"state": "the adsorbed complex", "is": "a minimum off the path, the lowest that was found with the gas whole, which may lie at another site", "energy_eV": -0.65, "lengths_Å": {"N124–H125": 1.02, "N124–H101": 1.66, "H126–O99": 2.11}, "bonded_neighbours_Å": {"O99": "H103 0.97, Si75 1.63", "H101": "O97 1.02", "N124": "H127 1.01, H125 1.02, H126 1.02", "H125": "N124 1.02", "H126": "N124 1.02"}, "bader_charges_e": {"O99": -1.48, "H101": 0.66, "N124": -1.3, "H125": 0.46, "H126": 0.48, "sum over the atoms from the gas": 0.08}, "gap_eV": {"r²SCAN+rVV10": 5.31, "HSE06-D3(BJ)": 6.04}, "dipole_e_Å": 0.59}, {"state": "the path's start", "is": "a minimum", "energy_eV": -0.16, "lengths_Å": {"Si112–N124": 2.13, "H125–O97": 2.34, "H101–N116": 1.62, "N124–H125": 1.02, "O97–H101": 1.02, "Si112–N116": 1.78}}, {"state": "saddle 1", "is": "a saddle", "energy_eV": 0.04, "lengths_Å": {"Si112–N124": 1.88, "H125–O97": 1.47, "H101–N116": 1.06, "N124–H125": 1.1, "O97–H101": 1.63, "Si112–N116": 2.02}, "angles_deg": {"H125–N124–Si112": 103, "N116–Si112–N124": 83, "N124–H125–O97": 155, "H101–O97–H125": 77, "O97–H101–N116": 153, "Si112–N116–H101": 100}, "bonded_neighbours_Å": {"O97": "Si73 1.58", "H101": "N116 1.06", "Si112": "H113 1.48, H114 1.50, O105 1.67, N124 1.88, N116 2.02", "N116": "H101 1.06, C117 1.47, C115 1.48, Si112 2.02", "N124": "H127 1.01, H126 1.01, H125 1.10, Si112 1.88", "H125": "N124 1.10"}, "bader_charges_e": {"O97": -1.54, "H101": 0.55, "Si112": 2.93, "N116": -1.35, "N124": -1.5, "H125": 0.58}, "gap_eV": {"r²SCAN+rVV10": 5.78, "HSE06-D3(BJ)": 6.51}, "dipole_e_Å": 0.9}, {"state": "intermediate 1", "is": "a minimum", "energy_eV": -0.35, "lengths_Å": {"Si112–N124": 1.74, "H125–O97": 1.0, "H101–N116": 1.02, "N124–H125": 1.7, "O97–H101": 2.14, "Si112–N116": 2.21}}, {"state": "saddle 2", "is": "a saddle", "energy_eV": -0.15, "lengths_Å": {"Si112–N124": 1.73, "H125–O97": 1.0, "H101–N116": 1.02, "N124–H125": 1.69, "O97–H101": 2.32, "Si112–N116": 3.38}, "angles_deg": {"H125–N124–Si112": 103, "N116–Si112–N124": 67, "N124–H125–O97": 165, "H101–O97–H125": 81, "O97–H101–N116": 133, "Si112–N116–H101": 94}, "bonded_neighbours_Å": {"O97": "H125 1.00, Si73 1.60", "H101": "N116 1.02", "Si112": "H113 1.48, H114 1.48, O105 1.62, N124 1.73", "N116": "H101 1.02, C117 1.46, C115 1.46", "N124": "H127 1.01, H126 1.01, Si112 1.73", "H125": "O97 1.00"}, "bader_charges_e": {"O97": -1.54, "H101": 0.43, "Si112": 2.92, "N116": -1.15, "N124": -1.65, "H125": 0.69}, "gap_eV": {"r²SCAN+rVV10": 4.41, "HSE06-D3(BJ)": 5.28}, "dipole_e_Å": 0.34}, {"state": "intermediate 2", "is": "a minimum", "energy_eV": -0.36, "lengths_Å": {"Si112–N124": 1.71, "H125–O97": 1.0, "H101–N116": 1.02, "N124–H125": 1.74, "O97–H101": 2.37, "Si112–N116": 4.02}}, {"state": "the path's end", "is": "a minimum", "energy_eV": -0.35, "lengths_Å": {"Si112–N124": 1.71, "H125–O97": 1.0, "H101–N116": 1.02, "N124–H125": 1.73, "O97–H101": 2.31, "Si112–N116": 4.13}, "bonded_neighbours_Å": {"O97": "H125 1.00, Si73 1.60", "H101": "N116 1.02", "Si112": "H114 1.48, H113 1.48, O105 1.65, N124 1.71", "N116": "H101 1.02, C117 1.46, C115 1.46", "N124": "H126 1.02, H127 1.03, Si112 1.71", "H125": "O97 1.00"}, "bader_charges_e": {"O97": -1.54, "H101": 0.43, "Si112": 2.9, "N116": -1.16, "N124": -1.76, "H125": 0.69}, "gap_eV": {"r²SCAN+rVV10": 4.45, "HSE06-D3(BJ)": 5.34}, "dipole_e_Å": 0.22}, {"state": "the surface after the step", "is": "a minimum", "lengths_Å": {"Si112–N124": 1.72, "H125–O97": 0.99, "N124–H125": 1.79}, "stiff_vibrations_per_cm": [1599, 2240, 2247, 3212, 3438, 3567], "bonded_neighbours_Å": {"O97": "H125 0.99, Si73 1.60", "Si112": "H114 1.48, H113 1.48, O105 1.64, N124 1.72", "N124": "H127 1.01, H126 1.02, Si112 1.72", "H125": "O97 0.99"}, "bader_charges_e": {"O97": -1.52, "Si112": 2.9, "N124": -1.68, "H125": 0.68}, "gap_eV": {"r²SCAN+rVV10": 6.06, "HSE06-D3(BJ)": 6.95}, "band_edges_from_the_vacuum_eV": {"r²SCAN+rVV10": {"highest_filled": -7.31, "lowest_empty": -1.25}, "HSE06-D3(BJ)": {"highest_filled": -8.05, "lowest_empty": -1.1}}, "dipole_e_Å": 0.21}, {"state": "the leaving gas", "is": "a molecule of C₂H₇N", "lengths_Å": {"H101–N116": 1.01}, "bonded_neighbours_Å": {"H101": "N116 1.01", "N116": "H101 1.01, C117 1.45, C115 1.45"}, "bader_charges_e": {"H101": 0.39, "N116": -1.14}, "homo_lumo_gap_eV": {"r²SCAN+rVV10": 5.13, "HSE06-D3(BJ)": 5.61}}]}, "structures": {"about": "Positions in Å of the reacting groups and the atoms that hold them, with the vacuum along +z. The slab is periodic in its plane, so two bonded atoms may be printed a cell apart. The minima and saddles are r²SCAN+rVV10's.", "the path's start": "Si73 4.94 7.45 12.43; O97 5.31 7.97 13.90; H101 4.73 8.49 14.56; O105 4.86 11.52 14.16; Si112 4.49 10.92 15.65; H113 4.92 11.67 16.86; H114 3.03 11.40 15.61; C115 2.66 8.82 15.74; N116 4.07 9.20 15.85; C117 4.68 8.42 16.93; H118 2.20 9.28 14.87; H119 2.59 7.73 15.61; H120 2.08 9.10 16.63; H121 4.16 8.57 17.88; H122 4.64 7.35 16.68; H123 5.73 8.67 17.08; N124 6.53 10.33 15.56; H125 6.70 9.53 14.95; H126 7.00 11.12 15.12; H127 7.02 10.15 16.43", "saddle 1": "Si73 4.93 7.42 12.45; O97 5.05 8.00 13.91; H101 4.37 8.20 15.37; O105 5.00 11.70 14.32; Si112 4.57 10.63 15.54; H113 4.76 11.26 16.87; H114 3.10 10.77 15.22; C115 2.52 8.60 16.11; N116 3.98 8.80 16.15; C117 4.51 8.37 17.46; H118 2.17 8.73 15.08; H119 2.27 7.59 16.44; H120 2.01 9.33 16.75; H121 4.07 8.99 18.25; H122 4.26 7.32 17.65; H123 5.59 8.49 17.50; N124 6.22 9.77 15.25; H125 5.95 8.96 14.55; H126 6.88 10.39 14.79; H127 6.69 9.35 16.04", "saddle 2": "Si73 4.88 7.37 12.42; O97 4.74 7.80 13.95; H101 4.11 7.31 16.13; O105 4.98 11.78 14.32; Si112 4.68 10.81 15.58; H113 4.66 11.63 16.81; H114 3.35 10.18 15.39; C115 2.24 7.91 16.56; N116 3.66 7.85 16.86; C117 3.92 7.25 18.16; H118 2.09 8.21 15.52; H119 1.72 6.94 16.70; H120 1.75 8.65 17.20; H121 3.51 7.90 18.94; H122 3.46 6.26 18.28; H123 4.99 7.16 18.33; N124 5.91 9.59 15.55; H125 5.30 8.48 14.44; H126 6.85 9.87 15.30; H127 5.92 8.99 16.36", "the path's end": "Si73 4.86 7.42 12.40; O97 4.75 7.96 13.90; H101 4.79 6.91 15.95; O105 4.84 11.64 14.25; Si112 5.65 11.20 15.62; H113 6.80 12.12 15.76; H114 4.67 11.34 16.71; C115 3.29 7.83 16.95; N116 4.67 7.38 16.85; C117 5.05 6.48 17.93; H118 3.04 8.43 16.07; H119 2.57 7.00 17.02; H120 3.17 8.45 17.84; H121 5.04 7.03 18.88; H122 4.37 5.62 18.03; H123 6.06 6.11 17.77; N124 6.15 9.57 15.56; H125 5.33 8.63 14.35; H126 7.11 9.33 15.34; H127 5.76 8.90 16.24"}, "notes_on_the_results": {"doubts": ["The path's start lies 0.49 eV above the adsorbed complex. No path up to it was converged, so a higher saddle may lie there. Or a much easier way may start from that complex."]}, "run_times": ["search for the lowest product with the learned potential PET-MAD and D3(BJ), 2 runs (127 to 133 atoms): 439 to 674 s each on 16 vCPUs (AMD EPYC, Intel Xeon).", "first guesses at the step's saddles with the learned potential PET-MAD and D3(BJ), 2 runs (127 to 133 atoms): 504 to 535 s each on 16 vCPUs (AMD EPYC).", "relaxations with a learned potential, and not DFT, 3 runs (117 to 127 atoms): 29 to 59 s each on one shared H100.", "checks of the proposed structures with the learned potential PET-MAD and D3(BJ), 3 runs (127 to 133 atoms): 53 to 317 s each on 8 vCPUs (AMD EPYC, Intel Xeon).", "search for the step's paths with the learned potential PET-MAD and D3(BJ) (127 atoms): 4,579 s on 16 vCPUs (AMD EPYC).", "searches for saddles and their ends with a learned potential, and not DFT, 3 runs (127 atoms): 17 to 176 s each on one shared H100.", "single points of a molecule or a capped cluster in HSE06-D3(BJ), ωB97M-V, r²SCAN+rVV10, in a triple-zeta basis, in PySCF, 8 runs (4 to 24 atoms): 7 to 211 s each on 8 vCPUs (AMD EPYC, Intel Xeon).", "CCSD(T) of a molecule or a capped cluster in a triple-zeta basis, with MP2 in a quadruple-zeta one, in PySCF, 5 runs (20 to 24 atoms): 415 to 1,703 s each on 16 vCPUs (AMD EPYC).", "CCSD(T) of a molecule or a capped cluster in a triple-zeta basis, with MP2 in a quadruple-zeta one, in PySCF, 3 runs (4 to 14 atoms): 7 to 104 s each on 8 vCPUs (AMD EPYC, Intel Xeon)."]}